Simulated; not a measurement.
{"reaction": "[Y(SO₄)(H₂O)₇]⁺ + SO₄²⁻ ⇌ [Y(SO₄)₂(H₂O)₆]⁻ + H₂O", "what": "Binding of SO₄²⁻, to give Y(III) with 2 × sulfate, at a net charge of −1", "ligand": {"name": "sulfate", "as_a_neutral_molecule": "H₂SO₄", "SMILES_without_its_movable_protons,_and_with_its_donors_numbered": "[O-:1]S([O-:2])(=[O:3])=[O:4]"}, "about": "An equilibrium in water at 25 °C and infinite dilution, of the sort that decides what wet etches, cleans and polishes dissolve and keep in solution. A complex here has one central atom, and is given in its lowest form found, with whatever number of bound waters that has. Ions and ligands are crossed to fill series, so many of these species would really precipitate, polymerise or react further, or form too slowly to be seen, and none of that is considered.", "series": ["Binding of SO₄²⁻, to give M(III) with 2 × sulfate, at a net charge of −1", "Binding of L, with a charge of −2, to give Y(III) with 2 × L, at a net charge of −1", "Binding of SO₄²⁻, to give Y(III) with n × sulfate, at a net charge of +3 − 2n"], "method": {"solvent": "There are two models of the water, both inside a continuum. The fuller one gives each solute 12 explicit outer waters, beyond any that are bound to its centre. The other has no outer waters. The continuum has no hydrogen bonds, and hydrates small or highly charged ions too weakly, so without outer waters a reaction that neutralises charge is often too favourable by many powers of ten.", "structures": "The learned potential OrbMol-v2, with a cheap continuum and corrections from DFT, searched the number of bound waters, the donors, the protons' places, the shape and the conformation. The lowest forms were then relaxed in B3LYP-D4 by PySCF, in C-PCM water with SMD's radii, with def2-SVP on H to F, def2-TZVP on heavier atoms (less the main groups' f functions), and diffuse functions on N, chalcogens and halogens. They were ranked by their free energy in ωB97M-V, the main method, less 8 kJ/mol for each bound water, which is our estimate of its gain from outer waters. The lowest was given outer waters, as were any close second and any likely form with one or two more bound waters, which may last only among outer ones. The lowest of those was then taken, by that method and the potential's vibrations, or by DFT's own where those were in doubt. It's used in every method. The model with no outer waters uses the form from which that cluster was begun, which needn't be its own lowest. Except under its clusters, a species is described below as it is with no outer waters.", "outer_waters": "The learned potential searched about 250 arrangements of the outer waters on that form, and B3LYP-D4 relaxed the whole of the likeliest cluster in which the solute keeps its protons and ligands. Its vibrations are from one-sided differences of DFT's forces, less the potential's estimate of their anharmonic error. A solute X has the chemical potential of X(H₂O)₁₂, less that of (H₂O)₁₂ at a twelfth of the liquid's concentration. One minimum so stands for the liquid's many arrangements. Bound waters may come off as it relaxes, which leaves more than 12 outer ones, and those further ones are subtracted at water's own chemical potential. The solute's conformation isn't searched again among the waters, so it may keep an inner hydrogen bond that they would really open. A free ligand, or an ion with only water's ligands, usually has the mean of two or three independent searches. Any CCSD(T) value with outer waters is ωB97M-V's, plus what CCSD(T) changes in the reaction without them, in which each proton is for this counted as H₃O⁺ less H₂O. There is none if a species has another form among the waters.", "free_energies": "All methods share the terms for nuclear motion: a rigid rotor with B3LYP-D4's unscaled harmonic vibrations, from differences of its forces, with Grimme's free-rotor entropy for modes under about 100 cm⁻¹. Small imaginary wavenumbers, which waters' nearly free turns often give, count as real. The terms include the spin's multiplicity and the symmetry number, which for a complex and its clusters is that of its donors on the nearest ideal polyhedron, halved if it's chiral and its ligand isn't. A linear complex has the whole molecule's, if that is larger. Other forms, conformers and orbital degeneracy aren't counted. Solutes are at 1 mol/L, and water is the pure liquid.", "energies": "Final energies are single points by PySCF, in the def2-TZVPD basis with density fitting, in SMD's continuum of water at 25 °C, with SMD18's radii for Br and I and at least 2 Å for each metal. Elements past Kr have def2's scalar-relativistic core potentials, and there is no other relativity, no spin–orbit coupling and no counterpoise correction. The second continuum is C-PCM, with 1.2 times the van der Waals radii (1.32 Å for H, and at least 2.4 Å for metals) and no surface tensions. The values in a vacuum are on the same structures. There most ions with two or more negative charges don't bind their last electrons, which only the basis holds in.", "water": "With outer waters, a water molecule's chemical potential is the step from (H₂O)₁₂ to (H₂O)₁₃, by the means of about 16 searches of each. Without them, it's that of one molecule in the continuum, at 55.34 mol/L.", "properties": "Charges, spins and Wiberg's bond orders are of ωB97M-V's orbitals in SMD, in intrinsic atomic orbitals that are built on the free atoms' Hartree–Fock orbitals. The frontier levels are that calculation's too, where the lowest empty one is often a diffuse state, and the dipole is about the centre of mass.", "tests": "Of 464 species that were searched again with twice the starts, 13 came out over 14 kJ/mol lower with outer waters, which is 2.5 powers of ten in a constant, and 13 as much higher. The largest fall was 25 kJ/mol. Of 925 searches of outer waters on ions that had several, 1 ended over 25 kJ/mol above their middle one, or the lower of two. Such a stray is left out, but wouldn't be noticed in a complex with a ligand, which nearly always has only one. In 189 reactions with no outer waters, ωB97M-V/def2-QZVPPD was 2.9 kJ/mol from the main method on average (4.2% of their free energies' mean size). In 189 reactions with no outer waters, ωB97M-V by Psi4 was 0.9 kJ/mol from the main method on average (1.3% of their free energies' mean size).", "runs": "The runs below include those on rival forms, whose warnings needn't apply to the forms that are used."}, "results": [{"model": "with 12 outer waters", "equation": "[Y(SO₄)(H₂O)₇]⁺ + SO₄²⁻ ⇌ [Y(SO₄)₂(H₂O)₆]⁻ + H₂O", "known_error": "Against 553 binding constants that were measured, or follow from measured constants, ωB97M-V's values with 12 outer waters were 2.5 powers of ten off on average (50% of their mean size), with a mean error of +1.8. The other methods' average misses were: PBE0-D3(BJ) 3.3, r²SCAN-D4 2.9, CCSD(T) 2.5 (on 131). Between like-charged cases that differ only in the ion or the ligand, the 2741 changes were off by 67% of their measured mean size, and 92% of the 1754 of a power of ten or more had the right sign. Within one oxidation state, the 2708 changes were off by 67% of their measured mean size, and 92% of the 1736 of a power of ten or more had the right sign. The check of ωB97M-V, whose marks were 2 powers of ten, 50% and 85%, was missed. For the 270 with a ligand that we class, like this one, as binding by one donor, the mean error was +0.3, with a standard deviation of 1.9. For the 7 with this case's charges, the mean error was +0.3, with a standard deviation of 2.8. For the 5 with this ion, the mean error was +0.7, with a standard deviation of 1.1. For the 24 with this ligand, the mean error was +0.9, with a standard deviation of 1.7.", "scatter": "Independent searches of one solute's outer waters scatter by about 6 kJ/mol, which here is a standard deviation of about 1.5 in the value.", "log₁₀ K of binding": {"ωB97M-V": 4.8, "PBE0-D3(BJ)": 5.4, "r²SCAN-D4": 5.3}, "agreement": "The 3 methods agree in sign, and span 0.6, or 13% of ωB97M-V's value. They share the structures and the model of the water, whose errors aren't in that spread."}, {"model": "with no outer waters", "equation": "[Y(SO₄)(H₂O)₇]⁺ + SO₄²⁻ ⇌ [Y(SO₄)₂(H₂O)₇]⁻", "known_error": "Against 553 binding constants that were measured, or follow from measured constants, ωB97M-V's values with no outer waters were 9.3 powers of ten off on average (185% of their mean size), with a mean error of +9.3. The other methods' average misses were: PBE0-D3(BJ) 10.0, r²SCAN-D4 10.1, LC-ωPBE-D3(BJ) 10.4, CCSD(T) 9.1 (on 188). Between like-charged cases that differ only in the ion or the ligand, the 2741 changes were off by 121% of their measured mean size, and 93% of the 1754 of a power of ten or more had the right sign. Within one oxidation state, the 2708 changes were off by 120% of their measured mean size, and 93% of the 1736 of a power of ten or more had the right sign. The check of ωB97M-V, whose marks were 2 powers of ten, 50% and 85%, was missed. For the 270 with a ligand that we class, like this one, as binding by one donor, the mean error was +6.9, with a standard deviation of 5.1. For the 7 with this case's charges, the mean error was +9.1, with a standard deviation of 3.3. For the 5 with this ion, the mean error was +8.9, with a standard deviation of 4.3. For the 24 with this ligand, the mean error was +8.6, with a standard deviation of 3.5.", "log₁₀ K of binding": {"ωB97M-V": 5.4, "PBE0-D3(BJ)": 5.6, "r²SCAN-D4": 6.9, "LC-ωPBE-D3(BJ)": 4.4}, "agreement": "The 4 methods agree in sign, and span 2.5, or 46% of ωB97M-V's value. They share the structures and the model of the water, whose errors aren't in that spread.", "in_another_continuum": {"ωB97M-V in C-PCM": 14.9}}], "free_energy's_parts_kJ_per_mol": {"ωB97M-V energy in a vacuum": -1251.7, "ωB97M-V SMD solvation": 1157.2, "B3LYP-D4 nuclear motion, with spin and symmetry": 63.7, "total with no outer waters": -30.8, "ωB97M-V change to the model with outer waters": 3.6, "total with 12 outer waters": -27.2}, "species": [{"species": "[Y(SO₄)(H₂O)₇]⁺", "spin": "singlet", "coordination_number": 8, "shape": "square antiprismatic", "bonds_to_the_centre": [{"donor": "sulfuryl O of SO₄", "B3LYP-D4_lengths_Å": [2.291], "ωB97M-V_bond_orders": [0.45]}, {"donor": "H₂O", "B3LYP-D4_lengths_Å": [2.398, 2.399, 2.408, 2.411, 2.414, 2.421, 2.443], "ωB97M-V_bond_orders": [0.33, 0.32, 0.31, 0.3, 0.31, 0.3, 0.29]}], "ωB97M-V_charges_e": {"Y": 1.46, "SO₄": -1.52, "H₂O, on average": 0.15}, "most_positive_proton": {"on": "O", "ωB97M-V_charge_e": 0.434, "B3LYP-D4_bond_length_Å": 0.971}, "ωB97M-V_levels_eV": {"highest filled": -9.959, "lowest empty": 0.363}, "ωB97M-V_dipole_D": 36.44, "ωB97M-V_SMD_solvation_energy_kJ_per_mol": -660.2, "B3LYP-D4_zero_point_energy_kJ_per_mol": 490.2, "symmetry_number": 1, "searched": {"relaxations by the learned potential": 220, "constitutions ranked by DFT": 32, "forms that DFT began to relax": 9}, "other_forms": [{"form": "[Y(SO₄)(H₂O)₈]⁺", "spin": "singlet", "shape": "tricapped trigonal prismatic", "donors": {"sulfuryl O of SO₄": 1, "H₂O": 8}, "free_energy_above_it_with_no_outer_waters_kJ_per_mol": {"ωB97M-V": 11.2, "PBE0-D3(BJ)": 18.5, "r²SCAN-D4": 10.4, "LC-ωPBE-D3(BJ)": 19.1}}, {"form": "[Y(SO₄)(H₂O)₆]⁺", "spin": "singlet", "shape": "square antiprismatic", "donors": {"sulfuryl O of SO₄": 2, "H₂O": 6}, "free_energy_above_it_with_no_outer_waters_kJ_per_mol": {"ωB97M-V": -1.8, "PBE0-D3(BJ)": -0.3, "r²SCAN-D4": 1.3, "LC-ωPBE-D3(BJ)": -3.3}}], "forms_compared_with_outer_waters": {"about": "Each is from its own search, and as DFT left it. Their free energies are by ωB97M-V and the learned potential's vibrations, and are unsure by about 10 kJ/mol. ", "forms": [{"form": "[Y(SO₄)(H₂O)₇]⁺", "spin": "singlet", "shape": "square antiprismatic", "donors": {"sulfuryl O of SO₄": 1, "H₂O": 7}, "free_energy_kJ_per_mol": 0}, {"form": "[Y(SO₄)(H₂O)₈]⁺", "spin": "singlet", "shape": "tricapped trigonal prismatic", "donors": {"sulfuryl O of SO₄": 1, "H₂O": 8}, "free_energy_kJ_per_mol": 15}]}, "its_clusters_with_outer_waters": [{"hydrogen_bonds_given_to_the_outer_waters": 11, "hydrogen_bonds_taken_from_them": 10, "ωB97M-V_charge_on_them_e": 0.33, "B3LYP-D4_bonds_to_the_centre_Å": {"sulfuryl O of SO₄": [2.278], "H₂O": [2.38, 2.4, 2.427, 2.447, 2.462, 2.463, 2.467]}, "ωB97M-V_chemical_potential_less_that_with_no_outer_waters_kJ_per_mol": -19.2}]}, {"species": "SO₄²⁻", "spin": "singlet", "ωB97M-V_most_negative_donor's_charge_e": -1.14, "ωB97M-V_levels_eV": {"highest filled": -9.054, "lowest empty": 1.174}, "ωB97M-V_dipole_D": 0.01, "ωB97M-V_SMD_solvation_energy_kJ_per_mol": -984.4, "B3LYP-D4_zero_point_energy_kJ_per_mol": 39.5, "symmetry_number": 12, "searched": {"relaxations by the learned potential": 176, "constitutions ranked by DFT": 1, "forms that DFT began to relax": 1}, "its_clusters_with_outer_waters": [{"hydrogen_bonds_given_to_the_outer_waters": 0, "hydrogen_bonds_taken_from_them": 10, "ωB97M-V_charge_on_them_e": -0.57, "ωB97M-V_chemical_potential_less_that_with_no_outer_waters_kJ_per_mol": -30.4}, {"hydrogen_bonds_given_to_the_outer_waters": 0, "hydrogen_bonds_taken_from_them": 9, "ωB97M-V_charge_on_them_e": -0.55, "ωB97M-V_chemical_potential_less_that_with_no_outer_waters_kJ_per_mol": -24.2}, {"hydrogen_bonds_given_to_the_outer_waters": 0, "hydrogen_bonds_taken_from_them": 10, "ωB97M-V_charge_on_them_e": -0.57, "ωB97M-V_chemical_potential_less_that_with_no_outer_waters_kJ_per_mol": -30.1}]}, {"species": "[Y(SO₄)₂(H₂O)₇]⁻", "spin": "singlet", "coordination_number": 9, "shape": "capped square antiprismatic", "bonds_to_the_centre": [{"donor": "sulfuryl O of SO₄", "B3LYP-D4_lengths_Å": [2.356, 2.482], "ωB97M-V_bond_orders": [0.4, 0.3]}, {"donor": "H₂O", "B3LYP-D4_lengths_Å": [2.377, 2.408, 2.451, 2.457, 2.473, 2.504, 2.514], "ωB97M-V_bond_orders": [0.34, 0.32, 0.28, 0.28, 0.28, 0.25, 0.24]}], "ωB97M-V_charges_e": {"Y": 1.38, "SO₄, on average": -1.56, "H₂O, on average": 0.11}, "most_positive_proton": {"on": "O", "ωB97M-V_charge_e": 0.426, "B3LYP-D4_bond_length_Å": 0.97}, "ωB97M-V_levels_eV": {"highest filled": -9.822, "lowest empty": 0.535}, "ωB97M-V_dipole_D": 25.96, "ωB97M-V_SMD_solvation_energy_kJ_per_mol": -487.3, "B3LYP-D4_zero_point_energy_kJ_per_mol": 543.0, "symmetry_number": 1, "searched": {"relaxations by the learned potential": 308, "constitutions ranked by DFT": 32, "forms that DFT began to relax": 9}, "other_forms": [{"form": "[Y(SO₄)₂(H₂O)₆]⁻", "spin": "singlet", "shape": "dodecahedral", "donors": {"sulfuryl O of SO₄": 2, "H₂O": 6}, "free_energy_above_it_with_no_outer_waters_kJ_per_mol": {"ωB97M-V": -4.1, "PBE0-D3(BJ)": -4.4, "r²SCAN-D4": -2.2, "LC-ωPBE-D3(BJ)": -8.0}}, {"form": "[Y(SO₄)₂(H₂O)₅]⁻", "spin": "singlet", "shape": "capped trigonal prismatic", "donors": {"sulfuryl O of SO₄": 2, "H₂O": 5}, "free_energy_above_it_with_no_outer_waters_kJ_per_mol": {"ωB97M-V": -10.9, "PBE0-D3(BJ)": -21.3, "r²SCAN-D4": -10.0, "LC-ωPBE-D3(BJ)": -22.9}}], "B3LYP-D4_harmonic_wavenumbers_cm⁻¹": "25 39 46 55 69 75 84 94 105 110 124 130 133 141 149 156 159 164 168 181 194 205 211 224 232 237 242 247 262 274 275 283 298 323 333 375 411 423 426 429 430 445 448 454 485 510 519 537 555 569 579 580 583 587 610 611 651 761 885 893 919 951 957 1003 1010 1047 1049 1129 1131 1550 1557 1558 1576 1576 1589 1599 3224 3241 3312 3352 3667 3671 3721 3730 3805 3808 3810 3811 3813 3818", "B3LYP-D4_atoms_Å": "Y 0.000 0.000 0.000; O -2.479 -0.005 0.107; S -3.509 -0.310 1.170; O -3.284 -1.708 1.629; O -4.854 -0.146 0.610; O -3.279 0.634 2.299; O 1.675 -0.411 1.605; S 2.343 -1.611 2.233; O 3.061 -2.339 1.148; O 3.273 -1.159 3.272; O 1.278 -2.480 2.800; O -0.691 -2.038 1.010; O 1.105 0.711 -2.132; O -0.666 1.069 2.053; O 1.590 1.921 0.316; O -1.137 -1.075 -1.894; O -1.085 2.046 -0.803; O 1.515 -1.715 -0.939; H -0.101 -2.314 1.756; H -1.627 -2.043 1.334; H 1.694 1.448 -1.901; H 1.697 -0.035 -2.328; H -1.627 0.960 2.290; H -0.148 0.730 2.798; H 2.136 1.583 1.047; H 1.173 2.729 0.655; H -1.022 -0.651 -2.759; H -2.060 -0.903 -1.629; H -0.961 2.271 -1.738; H -2.016 1.767 -0.713; H 1.054 -2.494 -1.286; H 2.156 -2.053 -0.257", "forms_compared_with_outer_waters": {"about": "Each is from its own search, and as DFT left it. Their free energies are by ωB97M-V and the learned potential's vibrations, and are unsure by about 10 kJ/mol. ", "forms": [{"form": "[Y(SO₄)₂(H₂O)₆]⁻", "spin": "singlet", "shape": "square antiprismatic", "donors": {"sulfuryl O of SO₄": 2, "H₂O": 6}, "free_energy_kJ_per_mol": 0}, {"form": "[Y(SO₄)₂(H₂O)₅]⁻", "spin": "singlet", "shape": "capped octahedral", "donors": {"sulfuryl O of SO₄": 2, "H₂O": 5}, "free_energy_kJ_per_mol": 21}]}, "its_clusters_with_outer_waters": [{"its_form_in_this_cluster": {"form": "[Y(SO₄)₂(H₂O)₆]⁻", "spin": "singlet", "shape": "square antiprismatic", "donors": {"sulfuryl O of SO₄": 2, "H₂O": 6}}, "hydrogen_bonds_given_to_the_outer_waters": 7, "hydrogen_bonds_taken_from_them": 12, "ωB97M-V_charge_on_them_e": -0.09, "B3LYP-D4_bonds_to_the_centre_Å": {"sulfuryl O of SO₄": [2.273, 2.319], "H₂O": [2.403, 2.417, 2.418, 2.427, 2.434, 2.51]}, "ωB97M-V_chemical_potential_less_that_with_no_outer_waters_kJ_per_mol": -43.8}], "the_first_cluster's_B3LYP-D4_atoms_Å": "Y 0.000 0.000 0.000; O -2.207 -0.512 -0.175; S -3.609 -0.469 0.345; O -4.126 -1.847 0.406; O -4.420 0.349 -0.596; O -3.594 0.161 1.692; O 1.786 -0.112 1.476; S 2.737 -1.133 2.013; O 3.461 -1.753 0.877; O 3.680 -0.447 2.927; O 1.958 -2.165 2.745; O -0.300 -2.181 1.206; O 1.728 1.414 -0.970; O -0.899 0.569 2.172; O 2.258 3.323 0.859; O -0.560 -0.161 -2.332; O -0.877 2.229 -0.389; O 1.472 -1.584 -1.081; H 0.442 -2.338 1.840; H -1.110 -2.199 1.739; H 1.888 2.164 -0.331; H 2.615 0.972 -1.023; H -1.875 0.440 2.173; H -0.544 0.082 2.965; H 3.019 2.872 1.291; H 1.512 3.296 1.493; H 0.041 0.253 -2.968; H -1.486 0.068 -2.623; H -0.490 2.647 -1.187; H -1.850 2.412 -0.460; H 0.951 -2.399 -1.268; H 2.227 -1.851 -0.513; O 4.500 1.894 1.654; H 5.283 2.301 2.052; H 4.298 1.102 2.202; O 2.225 1.203 4.700; H 2.001 2.004 4.201; H 2.802 0.687 4.094; O -3.493 2.933 -0.615; H -3.930 2.050 -0.658; H -3.567 3.186 0.333; O -3.009 -3.288 -1.783; H -3.408 -2.812 -1.020; H -3.115 -2.680 -2.531; O -2.455 3.183 -3.250; H -1.484 3.126 -3.142; H -2.794 3.311 -2.341; O 0.141 -0.643 4.342; H 0.784 0.057 4.602; H 0.709 -1.317 3.915; O -3.056 0.464 -3.105; H -3.581 0.405 -2.278; H -2.920 1.430 -3.246; O 4.273 0.408 -0.783; H 4.100 -0.432 -0.307; H 4.520 1.024 -0.062; O -0.342 3.278 2.137; H -0.441 2.340 2.409; H -0.530 3.197 1.178; O -0.314 -3.724 -1.101; H -1.223 -3.565 -1.443; H -0.356 -3.364 -0.190; O -3.442 2.985 2.169; H -2.490 3.150 2.302; H -3.510 2.012 2.064; O 0.394 3.009 -2.780; H 1.043 2.407 -2.348; H 0.825 3.877 -2.801"}], "run_times": ["a search by a learned potential (OrbMol-v2, with a cheap continuum), with single points and forces by B3LYP-D4 in C-PCM water in PySCF, 2 runs (30 to 32 atoms): 1,173 to 1,198 s each on 16 vCPUs (AMD EPYC).", "relaxation of the likeliest forms by B3LYP-D4 in C-PCM water, in PySCF, 3 runs (26 to 32 atoms): 380 to 1,531 s each on 16 vCPUs (AMD EPYC).", "a search by a learned potential (OrbMol-v2, with a cheap continuum), with single points by B3LYP-D4 in C-PCM water in PySCF, 2 runs (3 to 5 atoms): 18 to 42 s each on 8 vCPUs (AMD EPYC).", "relaxation of the likeliest forms by B3LYP-D4 in C-PCM water, in PySCF, 2 runs (3 to 5 atoms): 17 to 28 s each on 4 vCPUs (AMD EPYC).", "vibrations by B3LYP-D4 in C-PCM water, in PySCF, 2 runs (3 to 5 atoms): 5 to 33 s each on 4 vCPUs (AMD EPYC).", "def2-TZVPD single points in PySCF, in four functionals in SMD water, and in ωB97M-V also in C-PCM and a vacuum, 4 runs (3 to 24 atoms): 11 to 946 s each on 4 vCPUs (AMD EPYC).", "def2-TZVPD single points in PySCF, in four functionals in SMD water, and in ωB97M-V also in C-PCM and a vacuum, 5 runs (23 to 30 atoms): 581 to 1,465 s each on 8 vCPUs (AMD EPYC, Intel Xeon).", "vibrations by B3LYP-D4 in C-PCM water, in PySCF, 4 runs (24 to 30 atoms): 878 to 2,284 s each on 16 vCPUs (AMD EPYC, Intel Xeon).", "a search of outer waters by a learned potential (OrbMol-v2, with a cheap continuum), 7 runs (41 to 68 atoms): 677 to 1,626 s each on 32 vCPUs (AMD EPYC, Intel Xeon).", "relaxation with outer waters by B3LYP-D4 in C-PCM water, in PySCF, 4 runs (62 to 68 atoms): 776 to 1,643 s each on 32 vCPUs (AMD EPYC, Intel Xeon).", "def2-TZVPD single points in PySCF, in three functionals in SMD water, 3 runs (62 to 66 atoms): 1,193 to 1,491 s each on 32 vCPUs (AMD EPYC).", "vibrations with outer waters by B3LYP-D4 in C-PCM water, in PySCF, 13 runs (41 to 68 atoms): 1,433 to 6,961 s each on 32 vCPUs (AMD EPYC, Intel Xeon).", "relaxation with outer waters by B3LYP-D4 in C-PCM water, in PySCF, 3 runs (41 atoms): 546 to 850 s each on 16 vCPUs (AMD EPYC, Intel Xeon).", "def2-TZVPD single points in PySCF, in three functionals in SMD water, 3 runs (41 atoms): 486 to 652 s each on 16 vCPUs (AMD EPYC).", "def2-TZVPD single points in PySCF, in four functionals in SMD water, and in ωB97M-V also in C-PCM and a vacuum (32 atoms): 925 s on 16 vCPUs (AMD EPYC).", "vibrations by B3LYP-D4 in C-PCM water, in PySCF, 2 runs (29 to 32 atoms): 1,226 to 1,494 s each on 32 vCPUs (AMD EPYC).", "def2-TZVPD single points in PySCF, in three functionals in SMD water (68 atoms): 1,182 s on 60 vCPUs (AMD EPYC)."]}